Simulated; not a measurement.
{"formula": "AgPtBr2F4", "space_group": "C2/m", "property": "orbital make-up of the electronic states", "method": {"name": "r²SCAN, with Löwdin's projections of the states", "program": "our DFT code", "known_error": "In our tests on 61 crystals, our DFT code and VASP agreed within 0.05 eV on a centre and 1 point on a share nine times in ten, but another choice of orbitals often changes a share by 10 to 60% of itself, and typically moves a centre by 0.1 eV, or by 0.3 for an early metal's d and 0.7 for a metal's p."}, "notes": ["Our DFT code projects the states on free atoms' orbitals, made orthogonal by Löwdin's method, and our own script averages over energy, so counts and shares are approximate.", "A shell's centre is the mean energy of the middle 80% of its filled states, over all its element's atoms, and its marks are the means around their 10% and 90% points. Its count includes its share of the bonds, so a formally empty shell has one too.", "What a shell has below the lowest energy that is counted, as in the 2s bands of N, O and F, is left out, so its count can be short.", "Energies are from the Fermi level, and states are counted down to −12 eV. A shell may have gaps between its marks, so its centre is a mean and needn't be a level. Weight in a distant band can pull a mark far out, and the centre too.", "Densities of states are of both spins, and are converged to about 5%, except beside narrow peaks and in dips. Those at the Fermi level are averaged over about 0.1 eV, so beside a steep edge they take in its tail.", "The rest of the states lies in shells that aren't named, such as most elements' outer s, or in no orbital, as between the atoms. Most metals' empty p shells aren't projected on, so their neighbours' counts and shares take in part of that weight.", "These states are calculated without spin–orbit coupling, which would split Br 4p and Pt 5d."], "caution": "The crystal's structure or ground state is in some doubt; see the notes after the results.", "values": {"filled_shells": {"Ag 4d": {"electrons_per_atom": 9.8, "centre_eV": -1.63, "lower_mark_eV": -3.5, "upper_mark_eV": -0.4}, "Pt 5d": {"electrons_per_atom": 7.6, "centre_eV": -3.95, "lower_mark_eV": -6.6, "upper_mark_eV": -0.7}, "Br 4p": {"electrons_per_atom": 5.0, "centre_eV": -2.88, "lower_mark_eV": -5.6, "upper_mark_eV": -0.7}, "F 2p": {"electrons_per_atom": 5.6, "centre_eV": -3.81, "lower_mark_eV": -6.3, "upper_mark_eV": -1.4}}, "states_at_the_fermi_level_per_eV_per_atom": 0.37, "mean_states_per_eV_per_atom_in_ranges_from_the_fermi_level": {"−1.5 to 0 eV": 0.86, "−0.3 to 0 eV": 0.62, "0 to 0.3 eV": 0.27, "0 to 1.5 eV": 0.11}, "shares_at_the_fermi_level_percent": {"Br 4p": 54, "Ag 4d": 26, "Pt 5d": 10, "F 2p": 8, "the rest": 1}, "states_at_the_fermi_level_per_eV_per_atom_of_its_element": {"Ag 4d": 0.77, "Pt 5d": 0.3, "Br 4p": 0.8, "F 2p": 0.059}}, "structure": {"cell": {"a": 9.854, "b": 6.213, "c": 5.298, "beta": 118.28}, "sites": [["Ag", "2a", 0, 0, 0], ["Pt", "2d", 0, 0.5, 0.5], ["Br", "4i", 0.2588, 0, 0.5248], ["F", "8j", 0.0806, 0.2749, 0.7919]], "relaxed_in": "r²SCAN", "starting_structure": "a calculated one, made by putting other elements into a structure from the Materials Project or the Crystallography Open Database and relaxing it with the learned potential PET-OMat"}, "ground_state": {"method": "r²SCAN", "program": "our DFT code", "energy_above_hull_meV_per_atom": 24, "magnetic_order": "none"}, "notes_on_the_results": {"notes": ["Within 1.5 eV of the Fermi level the density of states, per eV and atom and averaged over about 0.1 eV, is highest (1.78) at the lower end of that range. Unaveraged, it is under 0.002, as in a gap or a very light band, from about +0.68 to +1.23 eV.", "The remaining notes are on the crystal's structure and ground state.", "The crystal's relaxation began in space group P-1 with 8 atoms in the primitive cell, and ended within 0.03 Å of the higher symmetry of space group C2/m.", "In our runs, under 1% of the halogen-rich crystals that began from a measured structure were metals without moments. So the real crystal may distort, split its valences or take moments, and have a gap, though HSE06 seldom opened one in such a metal's own structure."]}, "run_times": {"this_property": ["Our DFT code, r²SCAN single point with density of states (8 atoms, 392 k-points, 2,366-point k-mesh for the density of states): 82 s on 16 vCPUs (Intel Xeon)."]}}